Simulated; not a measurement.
{"subject": "InGaZnO₄ with W on 6.25% of the Zn sites (7.7×10²⁰ cm⁻³)", "series": ["Dopants on 6.25% of the Zn sites of InGaZnO₄ (7.7×10²⁰ cm⁻³)", "W on Zn in InGaZnO₄"], "host": {"name": "InGaZnO₄", "space_group": "R3m", "conventional_vectors_ang": {"a": [-1.655, 2.867, 0.0], "b": [3.311, 0.0, 0.0], "c": [0.0, 0.0, -25.765]}, "about": "Its lattice was relaxed beforehand in our DFT code, with r²SCAN. It's a crystal with its Ga and Zn in separate layers. Real IGZO has those mixed, and in transistors is mostly amorphous.", "conduction_edge_at": "Γ", "valence_edge_at": "0.33 of the way from Γ to Z"}, "cell": {"about": "One neutral dopant in a periodic cell with the undoped lattice, so the dopants form an ordered array, all of them substitutional, with no pairs, clusters or compensating defects. It doesn't show whether so much can be dissolved, or how much of it would be active in a real sample. In particular, one neutral dopant can't form a negative DX centre by taking another's electron.", "formula": "Zn15In16Ga16O64W", "nearest_dopants_apart_ang": 11.5, "vectors_ang": [[-6.621, 3.823, 8.588], [6.621, 3.823, 8.588], [0.0, 7.646, -8.588]]}, "structure": {"method": "r²SCAN in VASP 6.6.1 (our patched build), on a k-mesh of 3×3×3, through Γ, with our own optimiser. PBEsol first relaxed 7 starts with no symmetry in a cell of 63 atoms: the dopant on its site, with its neighbours moved out or in, with a bond broken in either of two ways, and shaken. r²SCAN then relaxed the lowest few there, each with the symmetry that it nearly had, and the best once more with no symmetry and a bond stretched. That search was repeated in a cell of 28 atoms, where free electrons cost more, and its best form, if new, was tried too. The lowest, and up to five others that might be lower at this concentration, were then relaxed in this cell. A form with less symmetry is taken only if it's lower by about 0.03 eV. In r²SCAN, a dopant whose valence differs from the replaced atom's began with a moment, and unless one is given lost it, or was lower without it. A hybrid's own relaxation, which wasn't run, might trap a carrier that this leaves free.", "known_error": "The search can miss a lower form for a dopant with two or more spare electrons. ", "site": "Zn site, beside 4 O", "point_group": "3m", "keeps_the_site's_symmetry": true, "dopant's_move_ang": 0.12, "bonds_ang": ["O 1.934", "O 1.934", "O 1.934", "O 2.017", "O 2.192"], "moment_bohr_magnetons": 2.03, "the_replaced_atom's_bonds_ang": ["O 1.969", "O 1.993", "O 1.993", "O 1.993"], "atoms_near_the_dopant_ang": ["W 0.000 0.000 0.000", "O 1.645 -0.950 0.366", "O -1.645 -0.950 0.366", "O 0.000 1.899 0.366", "O 0.000 0.000 -2.017", "O 0.000 0.000 2.192", "Ga 1.686 -0.973 2.514", "Ga -1.686 -0.973 2.514", "Ga 0.000 1.947 2.514", "Zn 1.727 2.930 -0.144", "Zn -1.674 -2.961 -0.144", "Zn -1.727 2.930 -0.144", "Zn -3.401 0.031 -0.144", "Zn 1.673 -2.961 -0.144", "Zn 3.401 0.031 -0.144", "In 1.676 -0.968 -3.183", "In -1.676 -0.968 -3.183", "In 0.000 1.935 -3.183", "O 0.000 -3.828 0.437", "O 3.315 1.914 0.437", "O -3.315 1.914 0.437", "O 1.648 2.854 -2.091", "O -1.648 -2.854 -2.091", "O -1.648 2.854 -2.091", "O -3.296 0.000 -2.091", "O 1.648 -2.854 -2.091", "O 3.296 0.000 -2.091", "O -1.659 -2.845 2.347", "O 1.634 2.859 2.347", "O -3.293 -0.014 2.347", "O -1.634 2.859 2.347", "O 1.659 -2.845 2.347", "O 3.293 -0.014 2.347"], "other_forms": [{"energy_over_it_eV": 0.76, "site": "Zn site, beside 4 O", "point_group": "m", "keeps_the_site's_symmetry": false, "dopant's_move_ang": 0.22, "bonds_ang": ["O 1.819", "O 1.959", "O 1.959", "O 2.042", "O 2.177"]}]}, "lattice_strain": {"method": "r²SCAN in VASP 6.6.1 (our patched build): the doped cell's stress, less the undoped cell's and corrected for the plane waves' cutoff and the forces left on its atoms, over the host's stiffness. This is the strain that would free the cell, to first order, averaged over the dopant's orientations. It includes the free carriers' own effect. The bands below are at the undoped lattice, and the gap's further change is the undoped host's under this strain, in r²SCAN.", "known_error": "Against measured lattices, for 17 dopants in Si, Ge, diamond, GaAs, GaSb and two oxides, the median error in the strain over the dopants' density was 0.25 Å³, or 9%, with every sign right, which passed our check. In those oxides, Nb's in SrTiO₃ was 1% too large, and Sn's in In₂O₃ 37% too small. It has no layered host.", "mean_linear_strain_percent": 0.363, "by_axis_percent": {"across c": 0.308, "along c": 0.472}, "linear_strain_over_the_dopants'_density_ang3": 4.73, "gap's_further_change_eV": -0.045}, "bands": {"method": "Each method is a self-consistent run in VASP 6.6.1 (our patched build) on the structure above, with a Gaussian smearing of 0.08 eV and no spin–orbit coupling. Our own script unfolds its orbitals by projecting them on the host's Bloch states. A doped cell's band edge is where most of the weight of the host's edge state has gone, so the dopant's own states may lie in the gap beyond it. Where the dopant splits degenerate states, an edge or valley is the mean of those that fold onto one k-point of the cell. Changes are from the same cell with no dopant, and an edge's own shift is against the mean potential at the cores of the host's atoms beyond the dopant's neighbours. A share on an atom is that of the weight within all the atoms' spheres. Carriers count as free where over half of their orbital (or 35%, if that gives a whole number of them) lies on the host's few states nearest the edge, or nearly all on its nearest dozen, and the edge itself holds some. Two filled orbitals that share one such state evenly count as one. The plane waves reach 430 eV, with the PAW files Ga_d_GW, In_d_GW, O_GW, W_sv and Zn_GW. The undoped host's Fermi surface for that many carriers comes from fine k-meshes of its primitive cell, in the same method, at 0 K, and gives the rigid bands' values. The unfolded band's shift and slope at one pair of k-points then give the values with the dopant, and those with the same carriers in a uniform background in its place. Those points lie away from the array's Bragg planes, on HSE06's surface for the nearest of 0.5, 1, 2 or 3 carriers in the cell. An ordered array also slows an orbital just by mixing in the host's states that it folds nearby, as a random alloy wouldn't. So the slope is divided by that which the same mixture of up to 14 of the nearest would have in the rigid bands. The Fermi level and the edges keep the array's repulsion between those states, except among nearly level ones, whose mean is taken. The optical mass is ne²/ε₀ωp², with ωp unscreened, so a measured plasma edge lies lower by about √ε∞. It has no enhancement by phonons. None of these functionals has the carriers' dynamical screening, which narrows a real doped crystal's gap, and only the hybrid has part of their exchange. The absorption edge is the lowest vertical transition that the carriers don't block, whether or not it's allowed, with no excitons or band tails. The band that holds no carriers is taken to shift as its edge does. The array folds host states near the conduction edge onto each other, and the dopant's self-consistent potential mixes them. The scattering potential is the root-mean-square matrix element between those that first become nearly level, about 1.09 eV from the edge and 0.60 Å⁻¹ apart, times the cell's volume. Where a second band is nearly level at the same wavevector, the mean includes the element with it too, which may be zero by symmetry. In the Born approximation the rate of scattering between them goes as its square. It isn't a mobility, and says nothing of scattering between other states. It's left out where the dopant mixes them strongly with further levels. Levels are from the doped cell's valence edge, and their ranges are over the k-points that were run. The dopant's own are the states with over a quarter of their weight on it, within the energies that were looked at.", "known_error": "The masses missed our check against measured plasma energies: for 10 pairs of host and dopant, HSE06's median error was 32%, and the meta-GGAs' 19 to 34%. In HSE06, Mo in In₂O₃ got no mass, and counts as a miss. P in Ge was within 1%, Sn in In₂O₃ about 10% too light, C in GaAs 45% too heavy, and Nb in SrTiO₃ 65% too light. Two labs' masses for Al in ZnO themselves differ by a factor of 1.8. The rise of the absorption edge, or of the Fermi level over the valence edge, missed our check: for 10 donors in oxides and GaN, HSE06's was always above the measured one, by a median of 0.24 eV, or 82%, and the meta-GGAs' by 0.23 to 0.29 eV. It had the right order in 39 of the 41 pairs of one lab's samples that differ by over 0.05 eV. The gap's narrowing by carriers missed our check: for Si in β-Ga₂O₃ and Zn in GaAs, HSE06 gave only about 12% of that inferred from measurements, and the meta-GGAs about 5%. Which of a dopant's carriers are bound, and its own levels, weren't checked against measurements, and one dopant in a cell can't be a mixture of charge states. Mo on 6.25% of In₂O₃'s In sites has no free electrons here in HSE06, though measured Mo-doped films have 2 to 5×10²⁰ cm⁻³. In our tests on F in ZnO and Al in Si, a cutoff of 620 eV with finer grids moved the meta-GGAs' change of gap, Fermi level and mass by at most 1%. For Al in 54 atoms of Si, a finer k-mesh moved HSE06's by 3%, 1% and under 1%. The array's shape matters. For 147 dopants in two shapes of cell, scaled to one concentration, r²SCAN's change of gap differed by a median of 0.012 eV (28% of it), and for one in ten by over 0.04 eV, or more than its own size. Between two shapes of cell, for 120 donors and acceptors in r²SCAN, the dopant's effect on the Fermi level differed by a median of 0.006 eV (2% of its depth), and for one in ten by over 0.04 eV (9%). Its effect on the mass differed by under 4% of the mass for nine in ten. ", "r²SCAN, a meta-GGA": {"k_mesh": "3×3×3, through Γ", "spin": "It was started with a moment, and the array's moments are all parallel. An edge's level is the two spins' mean.", "outcome": "Each dopant gives 2 free electrons to the host's conduction band, or 1.5×10²¹ cm⁻³.", "moment_bohr_magnetons": {"cell": 2.04, "in_the_dopant's_sphere": 1.49, "in_its_neighbours'": 0.13}, "undoped_gap_eV": 1.746, "gap_change_eV": 0.033, "conduction_edge": {"shift_eV": -0.05, "weight_kept_percent": 99, "on_the_dopant_percent": 0.5, "minority_spin_over_majority_eV": 0.021}, "valence_edge": {"shift_eV": -0.083, "weight_kept_percent": 77, "on_the_dopant_percent": 0.2, "minority_spin_over_majority_eV": 0.002}, "free_electrons": {"with_the_dopant": {"fermi_level_above_the_conduction_edge_eV": 1.402, "fermi_level_above_the_valence_edge_eV": 3.181, "absorption_edge's_rise_eV": 1.453, "optical_mass_in_electron_masses": 0.498, "unscreened_plasma_energy_eV": 2.06}, "undoped_in_a_uniform_background": {"gap_change_eV": 0.0, "fermi_level_above_the_conduction_edge_eV": 1.423, "absorption_edge's_rise_eV": 1.442, "optical_mass_in_electron_masses": 0.495, "unscreened_plasma_energy_eV": 2.07}, "undoped_with_rigid_bands": {"fermi_level_above_the_conduction_edge_eV": 1.415, "absorption_edge's_rise_eV": 1.434, "optical_mass_in_electron_masses": 0.496, "optical_mass_by_axis": {"across c": 0.457, "along c": 0.598}, "unscreened_plasma_energy_eV": 2.06, "states_at_the_fermi_level_per_eV_cm3": 2.2e+21}}, "band_at_the_fermi_surface": {"slope_over_the_undoped_band's": 1.0, "with_only_the_seven_nearest_put_down_to_the_array": 0.99, "with_the_array's_own_slowing": 0.99, "weight_kept_percent": 98, "on_the_dopant_percent": 1.0, "mostly_in_its_shell": "d", "on_the_replaced_atom_when_undoped_percent": 0.5}, "scattering_potential_for_electrons_eV_ang3": 19.0, "dopant's_own_levels": [{"shell": "d", "lies": "in the conduction band", "spin": "majority", "mean_eV": 2.24, "range_eV": [2.22, 2.24], "filled_percent": 100, "on_the_dopant_percent": 70}, {"shell": "d", "lies": "in the conduction band", "spin": "minority", "mean_eV": 4.34, "range_eV": [4.25, 4.44], "filled_percent": 0, "on_the_dopant_percent": 60}, {"shell": "d", "lies": "in the conduction band", "spin": "majority", "mean_eV": 4.45, "range_eV": [4.38, 4.48], "filled_percent": 0, "on_the_dopant_percent": 57}, {"shell": "d", "lies": "in the conduction band", "spin": "minority", "mean_eV": 5.0, "range_eV": [4.92, 5.11], "filled_percent": 0, "on_the_dopant_percent": 50}], "energies_looked_at_eV": [-1.2, 5.3]}, "TASK, a meta-GGA made for band gaps": {"k_mesh": "3×3×3, through Γ", "spin": "It was started with a moment, and the array's moments are all parallel. An edge's level is the two spins' mean.", "outcome": "Each dopant gives 2 free electrons to the host's conduction band, or 1.5×10²¹ cm⁻³.", "moment_bohr_magnetons": {"cell": 2.08, "in_the_dopant's_sphere": 1.64, "in_its_neighbours'": 0.02}, "undoped_gap_eV": 2.672, "gap_change_eV": -0.014, "conduction_edge": {"shift_eV": -0.101, "weight_kept_percent": 99, "on_the_dopant_percent": 0.5, "minority_spin_over_majority_eV": 0.04}, "valence_edge": {"shift_eV": -0.086, "weight_kept_percent": 77, "on_the_dopant_percent": 0.2, "split_in_the_majority_spin_between": [{"shift_eV": -0.088, "weight_percent": 77}, {"shift_eV": 4.677, "weight_percent": 7}], "minority_spin_over_majority_eV": 0.003}, "free_electrons": {"with_the_dopant": {"fermi_level_above_the_conduction_edge_eV": 1.321, "fermi_level_above_the_valence_edge_eV": 3.979, "absorption_edge's_rise_eV": 1.328, "optical_mass_in_electron_masses": 0.507, "unscreened_plasma_energy_eV": 2.04}, "undoped_in_a_uniform_background": {"gap_change_eV": -0.039, "fermi_level_above_the_conduction_edge_eV": 1.341, "absorption_edge's_rise_eV": 1.328, "optical_mass_in_electron_masses": 0.501, "unscreened_plasma_energy_eV": 2.05}, "undoped_with_rigid_bands": {"fermi_level_above_the_conduction_edge_eV": 1.326, "absorption_edge's_rise_eV": 1.352, "optical_mass_in_electron_masses": 0.505, "optical_mass_by_axis": {"across c": 0.455, "along c": 0.647}, "unscreened_plasma_energy_eV": 2.05, "states_at_the_fermi_level_per_eV_cm3": 2.2e+21}}, "band_at_the_fermi_surface": {"slope_over_the_undoped_band's": 1.0, "with_only_the_seven_nearest_put_down_to_the_array": 1.0, "with_the_array's_own_slowing": 0.99, "weight_kept_percent": 97, "on_the_dopant_percent": 1.1, "mostly_in_its_shell": "d", "on_the_replaced_atom_when_undoped_percent": 0.5}, "scattering_potential_for_electrons_eV_ang3": 30.0, "impurity_bands_in_the_gap": [{"spin": "majority", "mean_eV": 2.25, "range_eV": [2.24, 2.25], "filled_percent": 100, "on_the_dopant_percent": 71, "on_its_neighbours_percent": 18, "can_hold_electrons": 2}], "dopant's_own_levels": [{"shell": "d", "lies": "in the gap", "spin": "majority", "mean_eV": 2.25, "range_eV": [2.24, 2.25], "filled_percent": 100, "on_the_dopant_percent": 71}, {"shell": "d", "lies": "in the conduction band", "spin": "majority", "mean_eV": 4.76, "range_eV": [4.72, 4.78], "filled_percent": 0, "on_the_dopant_percent": 62}, {"shell": "d", "lies": "in the conduction band", "spin": "minority", "mean_eV": 5.05, "range_eV": [4.98, 5.11], "filled_percent": 0, "on_the_dopant_percent": 68}, {"shell": "d", "lies": "in the conduction band", "spin": "minority", "mean_eV": 5.78, "range_eV": [5.73, 5.82], "filled_percent": 0, "on_the_dopant_percent": 61}], "energies_looked_at_eV": [-1.2, 6.2]}, "LAK, a meta-GGA made for gaps and bonding": {"k_mesh": "3×3×3, through Γ", "spin": "It was started with a moment, and the array's moments are all parallel. An edge's level is the two spins' mean.", "outcome": "Each dopant gives 2 free electrons to the host's conduction band, or 1.5×10²¹ cm⁻³.", "moment_bohr_magnetons": {"cell": 2.04, "in_the_dopant's_sphere": 1.54, "in_its_neighbours'": 0.12}, "undoped_gap_eV": 1.978, "gap_change_eV": 0.046, "conduction_edge": {"shift_eV": -0.036, "weight_kept_percent": 99, "on_the_dopant_percent": 0.6, "minority_spin_over_majority_eV": 0.021}, "valence_edge": {"shift_eV": -0.082, "weight_kept_percent": 77, "on_the_dopant_percent": 0.2, "minority_spin_over_majority_eV": 0.002}, "free_electrons": {"with_the_dopant": {"fermi_level_above_the_conduction_edge_eV": 1.372, "fermi_level_above_the_valence_edge_eV": 3.396, "absorption_edge's_rise_eV": 1.435, "optical_mass_in_electron_masses": 0.497, "unscreened_plasma_energy_eV": 2.06}, "undoped_in_a_uniform_background": {"gap_change_eV": 0.02, "fermi_level_above_the_conduction_edge_eV": 1.39, "absorption_edge's_rise_eV": 1.43, "optical_mass_in_electron_masses": 0.494, "unscreened_plasma_energy_eV": 2.07}, "undoped_with_rigid_bands": {"fermi_level_above_the_conduction_edge_eV": 1.387, "absorption_edge's_rise_eV": 1.406, "optical_mass_in_electron_masses": 0.495, "optical_mass_by_axis": {"across c": 0.456, "along c": 0.596}, "unscreened_plasma_energy_eV": 2.07, "states_at_the_fermi_level_per_eV_cm3": 2.2e+21}}, "band_at_the_fermi_surface": {"slope_over_the_undoped_band's": 1.0, "with_only_the_seven_nearest_put_down_to_the_array": 0.99, "with_the_array's_own_slowing": 0.99, "weight_kept_percent": 98, "on_the_dopant_percent": 0.9, "mostly_in_its_shell": "d", "on_the_replaced_atom_when_undoped_percent": 0.5}, "scattering_potential_for_electrons_eV_ang3": 22.0, "dopant's_own_levels": [{"shell": "d", "lies": "in the conduction band", "spin": "majority", "mean_eV": 2.11, "range_eV": [2.11, 2.12], "filled_percent": 100, "on_the_dopant_percent": 71}, {"shell": "d", "lies": "in the conduction band", "spin": "majority", "mean_eV": 4.57, "range_eV": [4.51, 4.62], "filled_percent": 0, "on_the_dopant_percent": 59}, {"shell": "d", "lies": "in the conduction band", "spin": "minority", "mean_eV": 4.97, "range_eV": [4.6, 5.27], "filled_percent": 0, "on_the_dopant_percent": 53}], "energies_looked_at_eV": [-1.2, 5.5]}, "no_result": {"HSE06": "It wasn't run in this cell."}, "agreement": "The methods agree on the number of free carriers. At the undoped lattice the gap widens in r²SCAN and LAK, and narrows in TASK. Against the rigid bands', the optical mass changes by no more than 8% in r²SCAN, TASK and LAK."}, "run_times": ["PBEsol relaxation of a doped cell in VASP, 14 runs (28 to 63 atoms): 87 to 1,555 s each on 8 vCPUs (AMD EPYC, Intel Xeon).", "r²SCAN relaxation of a doped cell in VASP, 18 runs (28 to 112 atoms): 433 to 13,698 s each on 32 vCPUs (AMD EPYC, Intel Xeon).", "r²SCAN relaxation of a doped cell in VASP, 2 runs (28 atoms): 1,236 to 1,789 s each on 16 vCPUs (AMD EPYC).", "r²SCAN relaxation of a doped cell in VASP (28 atoms): 1,046 s on 8 vCPUs (Intel Xeon).", "r²SCAN bands of the doped cell in VASP (112 atoms): 5,210 s on 32 vCPUs (AMD EPYC).", "r²SCAN bands of the undoped cell in VASP (112 atoms): 1,298 s on 32 vCPUs (AMD EPYC).", "r²SCAN bands of the undoped cell with carriers in a uniform background in VASP (112 atoms): 1,754 s on 32 vCPUs (AMD EPYC).", "TASK bands of the doped cell in VASP (112 atoms): 5,985 s on 32 vCPUs (AMD EPYC).", "TASK bands of the undoped cell in VASP (112 atoms): 2,942 s on 32 vCPUs (AMD EPYC).", "TASK bands of the undoped cell with carriers in a uniform background in VASP (112 atoms): 4,669 s on 32 vCPUs (AMD EPYC).", "LAK bands of the doped cell in VASP (112 atoms): 4,176 s on 32 vCPUs (Intel Xeon).", "LAK bands of the undoped cell in VASP (112 atoms): 1,909 s on 32 vCPUs (AMD EPYC).", "LAK bands of the undoped cell with carriers in a uniform background in VASP (112 atoms): 1,842 s on 32 vCPUs (AMD EPYC).", "r²SCAN stress of the doped cell in VASP (112 atoms): 3,033 s on 32 vCPUs (AMD EPYC).", "r²SCAN stress of the undoped cell in VASP (112 atoms): 1,818 s on 32 vCPUs (AMD EPYC)."]}